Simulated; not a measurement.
{"formula": "MgSiP2", "space_group": "Pna2_1", "property": "Pockels effect", "method": {"name": "r²SCAN perturbation theory for χ⁽²⁾, the Raman tensors, the Born charges and the vibrations at Γ, in a clamped cell at 0 K and at low optical frequency", "program": "The DFT code, with our own scripts for combining those by Veithen, Gonze and Ghosez's formula", "known_error": "In our tests on ten bulk crystals with gaps over 1.5 eV in r²SCAN, a main entry was typically 16% from the measured one and 0.6 to 1.3 times it, but three or four times off against films of AlN and GaN, and other entries were rougher."}, "notes": ["r is in Voigt's notation, with x, y and z along a, b and c. Symmetry gives the entries that aren't listed, and all change sign in the inverted crystal.", "Each largest value is over all polarisations of the light and directions of the field. The field's sense, which isn't given, is the one that makes r positive, and its parts' signs follow that.", "A field E changes the refractive index n by −n³rE/2.", "The remaining notes are on the crystal's structure and ground state.", "The gap in r²SCAN is typically 20 to 30% too narrow, by our tests."], "structure": {"cell": {"a": 6.574, "b": 8.04, "c": 6.349}, "sites": [["Mg", "4a", 0.0881, 0.1205, 0], ["Si", "4a", 0.0694, 0.626, 0.0038], ["P", "4a", 0.0524, 0.6072, 0.3593], ["P", "4a", 0.1029, 0.1458, 0.3997]], "relaxed_in": "r²SCAN", "starting_structure": "a calculated one from the Alexandria database"}, "values": {"largest_r_pm_per_V": 1.5, "largest_n3r_pm_per_V": 32.6, "largest_n3r_over_the_permittivity_along_the_field_pm_per_V": 3.16, "of_the_largest_r": {"light_polarised": "along c", "field": "along c", "electrons_part_pm_per_V": 2.06, "ions_part_pm_per_V": -0.56, "clamped_permittivity_along_the_field": 10.4, "vibrations_that_give_most": [{"frequency_cm-1": 333, "part_pm_per_V": -0.19, "kinetic_energy": "53% on P and 45% on Mg"}, {"frequency_cm-1": 201, "part_pm_per_V": -0.16, "kinetic_energy": "36% on P, 33% on Si and 31% on Mg"}, {"frequency_cm-1": 486, "part_pm_per_V": -0.13, "kinetic_energy": "52% on P and 48% on Si"}]}, "of_the_largest_n3r_over_the_permittivity": {"light_polarised": "at θ = 22° from z and φ = 90° from x", "field": "at θ = 45° from z and φ = −90° from x", "refractive_index": 2.784, "r_pm_per_V": 1.47, "electrons_part_pm_per_V": 1.79, "ions_part_pm_per_V": -0.31, "clamped_permittivity_along_the_field": 10.1, "vibrations_that_give_most": [{"frequency_cm-1": 333, "part_pm_per_V": -0.12, "kinetic_energy": "53% on P and 45% on Mg"}, {"frequency_cm-1": 201, "part_pm_per_V": -0.1, "kinetic_energy": "36% on P, 33% on Si and 31% on Mg"}]}, "r_pm_per_V": {"r33": -1.5, "r42": 1.41, "r23": 1.28, "r51": 1.17, "r13": 1.1}, "electrons_parts_pm_per_V": {"r33": -2.06, "r42": 1.38, "r23": 1.44, "r51": 1.32, "r13": 1.32}, "ions_parts_pm_per_V": {"r33": 0.56, "r42": 0.02, "r23": -0.16, "r51": -0.15, "r13": -0.23}, "refractive_indices_for_light_polarised": {"along a": 2.789, "along b": 2.734, "along c": 2.792}}, "ground_state": {"method": "r²SCAN", "program": "dft", "energy_above_hull_meV_per_atom": 0, "magnetic_order": "none"}, "notes_on_the_results": {"notes": ["The electrons' response keeps r²SCAN's own gap, which is about 2.1 eV on its k-mesh, though a mesh can miss the band edges. The cell is clamped, as above its acoustic resonances, so the part that a piezoelectric strain adds is left out.", "The product n³r is largest for about the same light and field as r."]}, "run_times": {"this_property": ["r²SCAN DFPT Raman tensors and χ⁽²⁾ with their ground state (16 atoms, 48 k-points, 180-point k-mesh for the density and further k-points of its own for the field's response): 2.0 min on 16 vCPUs (AMD EPYC).", "r²SCAN DFPT Γ-point phonons, permittivity and Born charges with their ground state (16 atoms, 48 k-points, 180-point k-mesh for the density and further k-points of its own for the field's response): 90 s on 16 vCPUs (AMD EPYC).", "Together these used 57 vCPU-minutes."]}}